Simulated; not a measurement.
{"formula": "Ag12Au6Al", "space_group": "R-3", "property": "electric field gradients and quadrupole couplings", "method": {"name": "r²SCAN", "program": "dft", "known_error": "These runs use's own PAW data, which differ from the ground state's."}, "notes": ["The gradients are for atoms at rest. Vzz is the tensor's principal value of largest size. A coupling is the size of eQVzz/h, for the isotope's tabulated quadrupole moment Q (Stone, IAEA, INDC(NDS)-0833, 2021). A site's number counts its element's sites in the structure's order.", "Spin–orbit coupling is left out, which can move the gradients at and beside Au. In our tests it moved some heavy elements' by next to nothing, and Bi's in Bi₂Se₃ by over half."], "caution": "Some of these results are doubtful; see the notes after them.", "structure": {"cell": {"a": 9.804, "c": 12.184}, "sites": [["Ag", "18f", 0.0355, 0.1826, 0.8081], ["Ag", "18f", 0.0639, 0.8532, 0.4115], ["Au", "18f", 0.0326, 0.4411, 0.7066], ["Al", "3a", 0, 0, 0]], "relaxed_in": "r²SCAN", "starting_structure": "a calculated one from the Alexandria database"}, "values": {"sites": {"Ag1": {"Vzz_1e21_V_per_m2": -4.23, "asymmetry": 0.11}, "Ag2": {"Vzz_1e21_V_per_m2": 4.71, "asymmetry": 0.73}, "Au": {"Vzz_1e21_V_per_m2": 11.2, "asymmetry": 0.63, "Vzz_axis": "at 75° to its shortest bond (to Al)", "isotope": "197Au", "quadrupole_coupling_size_MHz": 148, "highest_NQR_line_MHz": 79.0}, "Al": {"Vzz_1e21_V_per_m2": 0.48, "asymmetry": 0.0, "isotope": "27Al", "quadrupole_coupling_size_MHz": 1.71, "highest_NQR_line_MHz": 0.512}}}, "ground_state": {"method": "r²SCAN", "program": "dft", "energy_above_hull_meV_per_atom": 52, "magnetic_order": "none"}, "notes_on_the_results": {"notes": ["By Löwdin's projections in the DFT code, Au's d orbitals hold 9.77 electrons, and dxy + dx²−y² − (dxz + dyz)/2 − dz² is −0.04, with z along the axis of Vzz. These counts move charge from anions to cations, so they compare only between sites with like neighbours, and to about 0.03 electron. A positive imbalance makes Vzz more positive, but uneven p orbitals, which aren't counted, often outweigh it.", "The gradient at Au is less sure than the known error says. Those of linear gold(I) were 11 to 38% too small, and those of square-planar gold(III) up to 1.9 mm/s off, most of all where the measured one is near zero.", "At Ag1, Ag2 and Al, a coarser mesh of k-points may change the gradient by up to a quarter, or by 0.04 × 10²¹ V/m² where it is small."]}, "run_times": {"this_property": ["r²SCAN single point with electric field gradients (19 atoms, 648 k-points): 37 s on 16 vCPUs (Intel Xeon).", "r²SCAN single point with electric field gradients on a coarser k-mesh as a check (19 atoms, 250 k-points): 1.9 min on 4 vCPUs (Intel Xeon).", "r²SCAN single point (19 atoms, 250 k-points): 41 s on 16 vCPUs (Intel Xeon).", "Together these used 28 vCPU-minutes."]}}